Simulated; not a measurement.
{"material": "amorphous SiO₂/largely crystalline HfO₂ with an oxide layer of 75% Nb and 25% Ta", "family": "dipole layers between amorphous silica and largely crystalline hafnia", "design": {"dopant": "Ta", "codopant": "Nb", "share": 75}, "added_cations_1e14_per_cm2": {"Nb": 5.44, "Ta": 1.81}, "method": "Learned potentials made this structure. NEP89 quenched the two films, and PET-MAD relaxed them, and then, with every mass set to 25 u, melted the middle of the stack at 5000 K, held it at 3200 K for 4.5 ps, cooled it to 1400 K in 9 ps and then to 100 K, and relaxed it. r²SCAN at 500 eV (PAW, Γ point, dipole correction) then relaxed it for up to 12 steps, towards 0.12 eV/Å. Atoms tagged 0 stayed where the potentials put them, and those tagged 2 moved as one body. The undoped stacks' and crystalline oxides' values were calculated beforehand in the DFT code, with the same PAW files. A threshold shift is the vacuum step of a blank, which is the same stack with a layer of HfO₂, less this stack's.", "check_against_measurements": "This method missed its check: for six elements, differences between mean shifts were 0.32 V off, where 0.25 was allowed and predicting no change gives 0.44. That supports a large change's direction, and not its size. The other quantities are unchecked. No measured shift was compared for Nb.", "limits": "There is no silicon channel, gate metal or fixed charge, and the layer was put at the interface by hand. The potentials have no explicit long-range electrostatics. PET-MAD's energies favour large dipoles more than r²SCAN's do, so it probably exaggerates differences between layers. The slab's free faces can set its gap. The melt's height is fixed by an assumed volume for each oxide, which the added thickness mostly repeats.", "note": "This is one small glass. Its step scatters from glass to glass by 0.6 to 1.2 V, depending on the layer, so only the mean of many is a prediction. A state's shares are as the DFT code divides it among the atoms, and another division would give other shares.", "zero_of_the_shifts": "The blank only adds HfO₂ to HfO₂, which should shift nothing, yet its vacuum step lies 0.26 ± 0.05 V from that of the stack with no layer, for an unknown cause. So the zero of these shifts is unsure by about that much, and those from the blank were mostly more negative than the measured ones.", "threshold_shift_of_all_cells_V": {"mean": -0.292, "standard_error": 0.065, "cells": 128, "mean_from_the_stack_with_no_layer": -0.027}, "r2SCAN": {"vacuum_step_hafnia_less_silica_eV": -1.246, "slab_gap_eV": 3.004, "highest_filled_state_shares": {"Si": 0.0, "O": 0.95, "Hf": 0.05, "Nb": 0.0, "Ta": 0.0}, "lowest_empty_state_shares": {"Si": 0.01, "O": 0.31, "Hf": 0.01, "Nb": 0.64, "Ta": 0.03}, "threshold_shift_V": -0.36, "largest_force_left_eV_per_angstrom": 0.28, "dopants": {"Nb": {"effective_coordination_number": 4.7, "oxygen_bond_angstrom": 1.91, "share_of_its_oxygens_on_Si": 0.36, "share_of_its_oxygens_on_Hf": 0.36}, "Ta": {"effective_coordination_number": 4.85, "oxygen_bond_angstrom": 1.915, "share_of_its_oxygens_on_Si": 0.22, "share_of_its_oxygens_on_Hf": 0.22}}, "Si_O_Si_bridges": 42, "oxygens_on_one_Si": 12, "O_O_bonds": 0}, "structure_from_the_learned_potentials": {"cell_angstrom": [10.5, 10.5, 30.0], "elements": "Si Si O O Si O O Si O Si Si Si O O O O Si Si O O O O Si O O O O O Si O Si O O O O O Si O Si O Si O O O O O O O O O Si O Si Si Si Si O Si O O O O O Si Si O O O O O O Si O Hf O Hf O O O O O O O O O Hf O Hf Hf O O O O O O Hf Hf O Hf Hf O O O O O O Hf Hf O Hf Hf Hf O O Hf O Hf O O Hf O Hf O O Hf Hf O Hf O O O O O O Hf O O O O Hf O Hf O O O O Nb Nb O O O Nb O Nb O O O O Nb O O O O Nb O O O Ta O Ta O O", "tags": "0110000100011010001011010101101001010110101110000001011100011110110101012221211111212112122112121111211222211121222122222222121122211122112211111111111111111111111111111111", "positions_angstrom": [[4.136, 7.156, 6.396], [7.247, 8.802, 12.466], [6.014, 2.798, 15.636], [8.192, 3.64, 8.714], [0.783, 10.255, 6.048], [3.46, 0.611, 9.08], [5.888, 6.121, 8.614], [3.889, 6.473, 11.744], [10.328, 5.417, 7.992], [1.398, 2.364, 6.541], [1.23, 7.497, 5.967], [6.388, 2.858, 11.741], [7.661, 7.768, 11.281], [1.045, 3.868, 6.117], [3.008, 2.699, 10.459], [9.166, 0.664, 8.913], [3.33, 0.616, 7.472], [4.938, 7.411, 9.011], [4.96, 6.486, 12.952], [4.761, 0.127, 6.933], [3.597, 1.637, 16.109], [7.941, 3.008, 11.364], [5.347, 4.935, 7.592], [3.44, 0.289, 11.595], [4.253, 4.158, 8.501], [4.535, 1.935, 18.973], [7.31, 9.97, 7.148], [1.15, 6.236, 10.031], [8.965, 6.953, 10.838], [4.71, 5.647, 6.276], [8.755, 3.788, 10.201], [0.608, 2.029, 7.922], [0.932, 1.259, 5.412], [1.115, 0.835, 10.251], [3.703, 7.352, 7.954], [3.682, 5.034, 11.046], [5.804, 9.42, 7.217], [5.618, 3.456, 10.471], [5.498, 3.883, 14.55], [8.168, 1.87, 6.767], [10.476, 1.581, 9.344], [9.794, 10.191, 6.644], [8.466, 9.812, 12.838], [5.778, 9.384, 12.098], [2.368, 6.806, 12.273], [0.265, 6.257, 5.523], [1.03, 7.616, 7.596], [5.348, 8.243, 6.149], [2.071, 10.156, 7.066], [5.714, 8.797, 8.72], [7.937, 3.423, 7.14], [10.141, 2.934, 10.189], [8.584, 0.428, 7.391], [2.72, 1.103, 10.402], [4.104, 3.831, 10.083], [0.993, 6.182, 11.674], [6.418, 3.913, 6.964], [10.377, 4.962, 6.43], [2.784, 7.264, 5.539], [4.394, 7.429, 10.526], [10.162, 7.099, 11.944], [8.754, 5.347, 10.637], [0.604, 4.721, 12.376], [0.256, 6.779, 8.761], [4.871, 0.202, 12.373], [7.085, 7.967, 13.842], [2.973, 2.084, 6.843], [9.485, 7.544, 9.403], [0.846, 8.879, 5.196], [9.109, 1.552, 16.024], [8.918, 4.305, 6.185], [0.657, 9.442, 16.414], [3.507, 0.364, 24.74], [10.127, 7.361, 23.276], [5.993, 2.112, 22.976], [9.021, 5.71, 20.54], [5.99, 5.611, 22.983], [9.693, 2.167, 19.002], [7.384, 7.049, 20.875], [7.298, 0.187, 20.809], [4.661, 7.31, 21.064], [10.411, 8.111, 17.098], [0.741, 9.11, 22.984], [2.752, 4.108, 19.649], [0.739, 5.612, 22.989], [0.476, 7.594, 19.096], [0.122, 9.902, 14.96], [2.214, 2.112, 24.368], [3.486, 5.462, 18.215], [8.755, 3.86, 24.745], [8.716, 2.117, 22.78], [9.607, 1.794, 13.44], [9.809, 0.531, 21.147], [3.469, 2.119, 22.784], [7.551, 4.353, 20.672], [10.126, 3.862, 23.273], [3.622, 2.382, 20.595], [7.003, 0.627, 14.611], [0.827, 3.582, 19.465], [8.43, 2.163, 20.694], [5.991, 9.111, 22.981], [3.873, 3.878, 14.459], [10.0, 3.772, 21.085], [3.467, 9.11, 22.787], [3.505, 3.861, 24.742], [8.713, 5.61, 22.788], [2.213, 5.61, 24.373], [3.497, 8.888, 20.556], [9.643, 4.107, 15.181], [8.27, 8.913, 20.664], [2.212, 9.11, 24.371], [0.429, 0.356, 19.441], [8.755, 0.364, 24.735], [8.754, 7.361, 24.746], [7.462, 9.11, 24.369], [1.717, 1.803, 20.141], [10.13, 0.362, 23.268], [6.314, 3.86, 24.794], [3.464, 5.61, 22.786], [7.464, 2.112, 24.365], [3.504, 7.36, 24.741], [4.879, 0.362, 23.27], [6.316, 0.363, 24.794], [1.064, 3.86, 24.8], [5.911, 5.564, 20.702], [7.462, 5.61, 24.371], [7.061, 7.286, 16.383], [6.04, 3.14, 17.842], [1.066, 0.362, 24.794], [1.064, 7.363, 24.804], [6.314, 7.362, 24.797], [4.226, 3.814, 17.175], [4.451, 0.266, 21.011], [2.206, 8.934, 16.399], [4.876, 3.861, 23.269], [8.716, 9.108, 22.786], [4.861, 3.86, 21.242], [5.456, 4.982, 18.905], [0.742, 2.113, 22.981], [4.876, 7.359, 23.27], [1.575, 9.268, 20.089], [5.917, 0.348, 19.266], [10.025, 7.468, 21.097], [4.64, 6.891, 17.404], [8.864, 6.873, 18.745], [4.49, 0.378, 13.921], [3.897, 8.511, 17.048], [8.18, 8.227, 17.421], [7.962, 3.852, 17.546], [6.138, 3.668, 13.102], [6.283, 1.104, 17.374], [5.716, 7.023, 14.699], [7.064, 9.074, 18.79], [10.494, 3.389, 13.67], [4.281, 9.46, 18.785], [0.846, 3.229, 17.41], [2.315, 5.132, 16.61], [2.516, 7.249, 18.88], [2.782, 3.393, 15.948], [1.457, 2.813, 14.532], [6.882, 2.211, 19.499], [5.881, 1.36, 11.889], [0.676, 0.147, 17.488], [5.347, 0.836, 15.588], [5.242, 9.614, 16.356], [8.41, 9.549, 16.108], [9.608, 9.28, 19.204], [8.852, 0.174, 14.532], [6.028, 5.243, 15.199], [9.485, 3.08, 16.853], [0.324, 5.535, 19.374], [4.156, 7.804, 15.104]]}, "structure_after_r2SCAN": {"cell_angstrom": [10.5, 10.5, 30.0], "elements": "Si Si O O Si O O Si O Si Si Si O O O O Si Si O O O O Si O O O O O Si O Si O O O O O Si O Si O Si O O O O O O O O O Si O Si Si Si Si O Si O O O O O Si Si O O O O O O Si O Hf O Hf O O O O O O O O O Hf O Hf Hf O O O O O O Hf Hf O Hf Hf O O O O O O Hf Hf O Hf Hf Hf O O Hf O Hf O O Hf O Hf O O Hf Hf O Hf O O O O O O Hf O O O O Hf O Hf O O O O Nb Nb O O O Nb O Nb O O O O Nb O O O O Nb O O O Ta O Ta O O", "tags": "0110000100011010001011010101101001010110101110000001011100011110110101012221211111212112122112121111211222211121222122222222121122211122112211111111111111111111111111111111", "positions_angstrom": [[4.136, 7.156, 6.396], [7.219, 8.848, 12.482], [5.845, 2.887, 15.592], [8.192, 3.64, 8.714], [0.783, 10.255, 6.048], [3.46, 0.611, 9.08], [5.888, 6.121, 8.614], [3.823, 6.512, 11.748], [10.328, 5.417, 7.992], [1.398, 2.364, 6.541], [1.23, 7.497, 5.967], [6.411, 2.92, 11.749], [7.648, 7.86, 11.254], [1.045, 3.868, 6.117], [3.015, 2.711, 10.447], [9.166, 0.664, 8.913], [3.33, 0.616, 7.472], [4.938, 7.411, 9.011], [4.8, 6.578, 13.024], [4.761, 0.127, 6.933], [3.39, 1.768, 15.946], [7.95, 2.993, 11.303], [5.347, 4.935, 7.592], [3.43, 0.32, 11.596], [4.253, 4.158, 8.501], [4.03, 1.984, 18.878], [7.31, 9.97, 7.148], [1.127, 6.244, 10.033], [8.923, 6.998, 10.81], [4.71, 5.647, 6.276], [8.769, 3.818, 10.182], [0.608, 2.029, 7.922], [0.932, 1.259, 5.412], [1.11, 0.851, 10.254], [3.703, 7.352, 7.954], [3.627, 5.065, 11.053], [5.804, 9.42, 7.217], [5.605, 3.544, 10.519], [5.543, 4.008, 14.473], [8.168, 1.87, 6.767], [10.473, 1.591, 9.344], [9.794, 10.191, 6.644], [8.366, 9.905, 12.913], [5.752, 9.451, 12.133], [2.299, 6.854, 12.258], [0.265, 6.257, 5.523], [1.03, 7.616, 7.596], [5.348, 8.243, 6.149], [2.071, 10.156, 7.066], [5.714, 8.797, 8.72], [7.937, 3.423, 7.14], [10.158, 2.968, 10.168], [8.584, 0.428, 7.391], [2.716, 1.119, 10.394], [4.087, 3.87, 10.094], [0.931, 6.227, 11.667], [6.418, 3.913, 6.964], [10.377, 4.962, 6.43], [2.784, 7.264, 5.539], [4.393, 7.432, 10.528], [10.112, 7.157, 11.917], [8.709, 5.378, 10.632], [0.51, 4.777, 12.361], [0.256, 6.779, 8.761], [4.839, 0.263, 12.41], [7.057, 7.92, 13.802], [2.973, 2.084, 6.843], [9.467, 7.549, 9.368], [0.846, 8.879, 5.196], [8.943, 1.762, 16.026], [8.918, 4.305, 6.185], [0.422, 9.535, 16.492], [2.925, 0.522, 24.804], [9.545, 7.52, 23.341], [5.411, 2.27, 23.041], [8.511, 5.886, 20.613], [5.409, 5.77, 23.048], [9.234, 2.187, 19.144], [6.87, 7.235, 20.836], [6.776, 0.321, 20.74], [4.114, 7.478, 21.16], [10.131, 8.222, 17.143], [0.16, 9.268, 23.049], [2.264, 4.166, 19.517], [0.158, 5.771, 23.054], [0.09, 7.67, 19.146], [-0.102, 10.02, 15.04], [1.632, 2.271, 24.433], [2.964, 5.472, 18.043], [8.174, 4.019, 24.81], [8.135, 2.276, 22.845], [9.367, 1.919, 13.436], [9.268, 0.557, 21.216], [2.888, 2.277, 22.849], [7.002, 4.575, 20.669], [9.545, 4.02, 23.338], [3.187, 2.5, 20.547], [6.819, 0.655, 14.694], [0.292, 3.709, 19.614], [7.909, 2.247, 20.74], [5.41, 9.269, 23.046], [3.927, 4.0, 14.142], [9.407, 3.895, 21.167], [2.886, 9.268, 22.852], [2.923, 4.02, 24.807], [8.132, 5.769, 22.853], [1.631, 5.769, 24.438], [3.053, 9.126, 20.719], [9.254, 4.329, 15.023], [7.821, 9.08, 20.71], [1.631, 9.268, 24.436], [-0.039, 0.469, 19.512], [8.174, 0.523, 24.8], [8.172, 7.52, 24.811], [6.88, 9.268, 24.434], [1.243, 1.918, 20.234], [9.548, 0.52, 23.332], [5.733, 4.019, 24.859], [2.882, 5.769, 22.851], [6.882, 2.271, 24.43], [2.922, 7.519, 24.806], [4.298, 0.521, 23.335], [5.735, 0.522, 24.859], [0.482, 4.018, 24.865], [5.361, 5.736, 20.742], [6.88, 5.769, 24.436], [6.761, 7.502, 16.404], [5.672, 3.341, 17.925], [0.485, 0.521, 24.859], [0.482, 7.522, 24.869], [5.732, 7.52, 24.862], [3.972, 3.967, 17.008], [3.937, 0.465, 21.071], [1.961, 9.026, 16.316], [4.294, 4.02, 23.334], [8.134, 9.266, 22.851], [4.303, 4.024, 21.286], [4.868, 5.149, 18.949], [0.16, 2.272, 23.046], [4.295, 7.518, 23.335], [1.152, 9.289, 20.138], [5.471, 0.447, 19.113], [9.466, 7.665, 21.183], [4.193, 6.847, 17.156], [8.541, 6.942, 18.732], [4.398, 0.425, 13.945], [3.564, 8.555, 17.113], [7.91, 8.405, 17.49], [7.536, 4.1, 17.603], [6.348, 3.78, 13.11], [6.138, 1.386, 17.427], [5.616, 7.176, 14.733], [6.701, 9.186, 18.772], [10.231, 3.517, 13.627], [3.89, 9.404, 18.922], [0.102, 3.764, 17.619], [1.95, 5.032, 16.307], [2.034, 7.275, 18.521], [2.781, 3.518, 15.546], [1.172, 2.928, 14.54], [6.294, 2.408, 19.64], [5.828, 1.46, 11.968], [0.456, 0.208, 17.604], [5.163, 0.936, 15.635], [4.859, 9.969, 16.781], [8.199, 9.744, 16.226], [9.182, 9.378, 19.205], [8.685, 0.324, 14.606], [5.946, 5.359, 15.205], [9.018, 3.434, 16.73], [-0.036, 5.709, 19.717], [4.246, 8.28, 15.139]]}, "run_times": ["melt and quench of 2 cells with the learned potential PET-MAD, 64 runs (172 atoms): 2,526 to 6,703 s each on 4 vCPUs (AMD EPYC, Intel Xeon).", "r²SCAN relaxation, 128 runs (172 atoms): 105 to 1,336 s each on 16 vCPUs (AMD EPYC, Intel Xeon).", "HSE06 single point, 4 runs (172 atoms): 536 to 884 s each on 16 vCPUs (AMD EPYC)."]}